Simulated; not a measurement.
{"formula": "TbMo6Se8", "space_group": "R-3", "property": "core-level shift in X-ray photoemission", "of": {"line": "Tb 3d", "reference": "terbium, in space group 194"}, "method": {"name": "r²SCAN without spin–orbit coupling, with a core electron lifted to the Fermi level on one atom in a supercell of 30 atoms, and the valence electrons relaxed (ΔSCF). Our own script subtracts the reference crystal's result", "program": "VASP 6.6.1", "known_error": "We have set no line of Tb against a measurement, and it may miss by more than other elements' did. In our tests on 43 lines of metals it missed the measured shifts by 0.3 eV on average, and Pd's and Pt's in intermetallics were about 0.6 too high."}, "notes": ["The 4f shell of Tb is frozen as in the trivalent ion, so it neither screens a hole nor couples to it. A real line is a multiplet, and lies several eV away if the ion has another valence.", "A positive shift is a higher binding energy than the reference's. The initial-state part is from the level's depth in the ground state, and the screening part is positive where the hole is screened less well than in the reference. Satellites, vibrations and surfaces are left out.", "The level's depth is from the crystal's own cell, and the screening part from two runs of the supercell with the same settings, with the hole and without. There the hole's atom is a species of its own, and the others may have softer PAW files.", "The reference was calculated at its structure as relaxed in r²SCAN.", "The remaining notes are on the crystal's structure and ground state.", "Tb is calculated as trivalent, with its 4f electrons held in the core, so their moment and levels are left out. Its PAW file is pslibrary's, regenerated with an added f projector that was set by agreement with VASP."], "values": {"binding_energy_shift_eV": 2.11, "initial_state_part_eV": 1.54, "screening_part_eV": 0.58, "counted_from": "the Fermi level", "reference_counted_from": "the Fermi level"}, "structure": {"cell": {"a": 9.507, "c": 11.843}, "sites": [["Tb", "3a", 0, 0, 0], ["Mo", "18f", 0.0172, 0.1693, 0.4065], ["Se", "6c", 0, 0, 0.2375], ["Se", "18f", 0.0053, 0.627, 0.7487]], "relaxed_in": "r²SCAN", "starting_structure": "a calculated one from the Materials Project"}, "ground_state": {"method": "r²SCAN", "program": "our DFT code", "energy_above_hull_meV_per_atom": 10, "magnetic_order_without_4f_moments": "none"}, "notes_on_the_results": {"notes": ["Only the shift is given, since we have no measured line of the reference to set a scale.", "The remaining notes are on the crystal's structure and ground state.", "The ground state's Fermi level lies about 0.2 eV below a gap of about 0.9 eV, with 1 hole between them for every 15 atoms."]}, "run_times": {"this_property": ["VASP, r²SCAN ground state with its core levels, 2 runs: 26 s (2 atoms, 3,888 k-points) and 4.0 min (15 atoms, 320 k-points) on 16 vCPUs (AMD EPYC).", "VASP, r²SCAN ΔSCF core-level binding energy from a ground state and a core-hole run, 2 runs: 12 min (36 atoms, 3×3×3 k-mesh) and 16 min (30 atoms, 50 k-points) on 16 vCPUs.", "Together these used 8.5 vCPU-hours.", "Its runs, timed or not, include those on its reference."]}}